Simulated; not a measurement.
{"formula": "ZnGa2Te2Se2", "space_group": "P1", "property": "lattice thermal conductivity", "of": {"temperature_K": 600}, "method": {"name": "the phonons' Boltzmann equation with three-phonon, four-phonon and isotope scattering, and wave-like tunnelling between branches, on forces from r²SCAN+rVV10", "program": "The DFT code, phono3py 4.13 and FourPhonon 1.3, with our own scripts for the force constants", "known_error": "In our test of r²SCAN near 300 K on 44 crystals that are bonded in three dimensions, it lay typically 13% above single crystals' measured values and 50% above polycrystals', and one in ten was off by a factor of 2."}, "notes": ["Te and Se are ordered here on sites with like surroundings, over which a real sample may mix them at random. The conductivity is the ordered model's. Scattering by disorder is left out, so the disordered alloy's may be several times lower, above all where it mixes unlike masses.", "The conductivity is a mean over directions, for the perfect lattice as it is at 0 K, whether or not that survives to this temperature.", "The force constants were fitted to the forces in 296 randomly displaced supercells, with Born charges found by perturbation theory with r²SCAN.", "The strongest bonds set the cubic forces' share, which says little of a loosely held atom.", "The carriers' medians are weighted by the heat that each mode carries, and that of the free path needn't be the product of the other two. These medians follow whichever modes still carry the heat, so more scattering can raise them.", "Branches are counted from the lowest at each wavevector.", "The phonons' mesh has 1,859 wavevectors, and a listed mode's share of the heat is that of all its equivalent wavevectors together. The modes nearest Γ also stand for the longer waves that the mesh misses, so their shares, and those of the lowest frequencies, depend on the mesh.", "Tunnelling between branches is in the conductivity, and is left out of the shares of the heat and of the medians.", "An element's sites are numbered in the order in which the structure lists them.", "Wavevectors q are in the reciprocal axes of the conventional cell.", "The values leave out spin–orbit coupling.", "The remaining notes are on the crystal's structure and ground state.", "The gap in r²SCAN+rVV10 is typically 20 to 30% too narrow, by our tests.", "With spin–orbit coupling a gap in r²SCAN+rVV10 is usually too narrow, so it needn't be nearer the real one than the gap without."], "values": {"conductivity_W_per_m_K": 3.2, "conductivity_by_axis_W_per_m_K": {"a": 2.8, "b": 3.0, "c": 3.5}, "principal_conductivities_W_per_m_K": [2.8, 2.9, 3.7], "isotopically_pure_conductivity_W_per_m_K": 3.2, "conductivity_in_100_nm_grains_W_per_m_K": 2.0, "conductivity_by_axis_within_one_100_nm_grain_W_per_m_K": {"a": 1.8, "b": 1.9, "c": 2.3}, "frequency_below_which_heat_is_carried_in_100_nm_grains_cm-1": {"50%": 43, "90%": 78}, "percent_of_heat_by_the_lowest_three_branches_in_100_nm_grains": 81, "lattice_thermal_diffusivity_mm2_per_s": 2.1, "isochoric_heat_capacity_MJ_per_m3_K": 1.52, "heat_carriers": {"median_free_path_nm": 48, "median_speed_km_per_s": 2.0, "median_lifetime_ps": 22, "percent_of_heat_capacity_that_carries_half_the_heat": 1.1}, "frequency_below_which_heat_is_carried_cm-1": {"50%": 35, "90%": 68}, "percent_of_heat_by_frequency_cm-1": {"0 to 10": 6, "10 to 20": 16, "20 to 30": 17, "30 to 40": 20, "40 to 50": 18, "50 to 60": 10, "60 to 70": 4, "70 to 80": 4, "80 to 90": 2, "over 90": 3}, "percent_of_heat_by_branch": {"1": 35, "2": 28, "3": 24, "4": 2, "5": 2, "6": 2, "7 to 21": 6}, "modes_that_carry_the_most_heat": [{"branch": 1, "at": "q = (0, 1/13, 0)", "equivalent_wavevectors": 2, "frequency_cm-1": 10, "speed_km_per_s": 2.6, "lifetime_ps": 180, "percent_of_heat": 1.7}, {"branch": 3, "at": "q = (0, 1/13, 0)", "equivalent_wavevectors": 2, "frequency_cm-1": 17, "speed_km_per_s": 3.4, "lifetime_ps": 100, "percent_of_heat": 1.6}, {"branch": 3, "at": "q = (1/13, 0, 0)", "equivalent_wavevectors": 2, "frequency_cm-1": 18, "speed_km_per_s": 3.7, "lifetime_ps": 77, "percent_of_heat": 1.5}, {"branch": 1, "at": "q = (1/13, 0, 0)", "equivalent_wavevectors": 2, "frequency_cm-1": 9, "speed_km_per_s": 2.4, "lifetime_ps": 170, "percent_of_heat": 1.3}, {"branch": 3, "at": "q = (0, 0, 1/11)", "equivalent_wavevectors": 2, "frequency_cm-1": 19, "speed_km_per_s": 3.6, "lifetime_ps": 70, "percent_of_heat": 1.2}, {"branch": 1, "at": "q = (1/13, 0, −1/11)", "equivalent_wavevectors": 2, "frequency_cm-1": 9, "speed_km_per_s": 1.9, "lifetime_ps": 200, "percent_of_heat": 1.0}, {"branch": 1, "at": "q = (0, 1/13, −1/11)", "equivalent_wavevectors": 2, "frequency_cm-1": 9, "speed_km_per_s": 1.9, "lifetime_ps": 200, "percent_of_heat": 1.0}, {"branch": 3, "at": "q = (0, 1/13, −1/11)", "equivalent_wavevectors": 2, "frequency_cm-1": 23, "speed_km_per_s": 4.1, "lifetime_ps": 40, "percent_of_heat": 0.9}], "heat_capacity_weighted_anharmonic_linewidth_percent_of_frequency": 2.2, "cubic_forces_at_classical_thermal_displacements_percent_of_harmonic": 26, "four_phonon_percent_of_heat_carrying_phonons_scattering": 14, "tunnelling_percent_of_conductivity": 3}, "structure": {"cell": {"a": 5.717, "b": 5.787, "c": 6.928, "alpha": 113.6, "beta": 113.98, "gamma": 90.07}, "sites": [["Zn", "1a", 0, 0, 0], ["Ga", "1a", 0.2722, 0.7675, 0.4973], ["Ga", "1a", 0.4993, 0.535, 0.9952], ["Te", "1a", 0.0995, 0.1506, 0.7246], ["Te", "1a", 0.868, 0.3905, 0.2714], ["Se", "1a", 0.3942, 0.9025, 0.2544], ["Se", "1a", 0.6319, 0.6291, 0.7386]], "relaxed_in": "r²SCAN+rVV10", "starting_structure": "a calculated one from the Open Quantum Materials Database"}, "ground_state": {"method": "r²SCAN+rVV10", "program": "dft", "energy_above_hull_meV_per_atom": 15, "magnetic_order": "none"}, "notes_on_the_results": {"notes": ["The direction of the lowest principal value lies 8° from a.", "The conductivity would be 17% higher without four-phonon scattering, and unchanged in the relaxation-time approximation.", "Our own correction for the longest sound waves, which phono3py's mesh samples poorly, gives 10% of the conductivity.", "The grains' walls are taken to scatter every phonon. The conductivity in grains includes 0.08 W/(m K) of tunnelling, which was calculated again with the walls' scattering added to the modes' widths. The values by axis within one grain include tunnelling.", "By the fitted force constants, the lowest optical mode at Γ is 69 cm⁻¹, with 49% of its kinetic energy on Te (30% on Te2 and 20% on Te1), 18% on Se (11% on Se1), 17% on Zn and 16% on Ga (10% on Ga1); and the lowest mode of the waves that double the cell, at q = (1/2, 1/2, 1/2), is 41 cm⁻¹, with 44% of its kinetic energy on Te (30% on Te1 and 13% on Te2), 25% on Ga (16% on Ga1), 19% on Se (15% on Se2) and 12% on Zn. A mode can be low because its atoms are heavy, so these shares needn't show which atom is held most loosely.", "A separate calculation of its harmonic spectrum, by frozen waves, found no imaginary mode at its own wavevectors."]}, "run_times": {"this_property": ["Drawing of randomly displaced supercells: 2 s on 4 vCPUs (AMD EPYC).", "r²SCAN+rVV10 single point, 208 runs: from 6 s (28 atoms, 9 k-points) to 19 s (35 atoms, 12 k-points) on 16 vCPUs, summing to 38 min.", "r²SCAN+rVV10 single point, 92 runs: from 17 s (21 atoms, 9 k-points) to 29 s (28 atoms, 2×2×2 k-mesh) on 4 vCPUs (AMD EPYC), summing to 34 min.", "r²SCAN DFPT permittivity and Born charges with their ground state (7 atoms, 96 k-points, 294-point k-mesh for the density and further k-points of its own for the field's response): 2.7 min on 16 vCPUs (AMD EPYC).", "phono3py and FourPhonon, phonon Boltzmann transport with three-phonon scattering and randomly sampled four-phonon processes, after a fit of force constants to given forces (7 atoms, 1,859 three-phonon q-points): 13 min on 16 vCPUs (AMD EPYC).", "Together these used 17 vCPU-hours."]}}